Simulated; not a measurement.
{"formula": "BaZrH2Cl8", "space_group": "P-1", "property": "relaxed structure and formation energy", "method": {"name": "r²SCAN+rVV10", "program": "dft", "known_error": "On molecular and organic crystals with hydrogen in our tests, none with a Hubbard U, it put 14 formation energies 0.1 eV per atom below their measured enthalpies, and made volumes 5% too small, on average. Its competing phases and elements may have used any of our builds. Put on one zero, their energies agreed within 0.13 meV per atom in nine of ten, but about one magnetic run in fifty ended in another state."}, "notes": ["A learned potential took the relaxation's first steps, and DFT finished it. No distortion of lower symmetry was looked for, except any that an order of spins or orbitals brings, so the crystal may be unstable against one.", "The hull is built from a list of measured and predicted phases of these elements, in the same method. Most of those were relaxed by a learned potential and then loosely by DFT, which in a few left the potential's cell as it was.", "In our tests the cohesive energies of 22 transition metals missed by 0.4 eV per atom on average, and a compound carries its elements' errors in proportion.", "A label such as Cl1 counts that element's sites, in the structure's order.", "Through its 6 Cl, Ba shares edges with 2 Zr. Through its 6 Cl, Zr shares edges with 2 Ba.", "Our list of phases has no other structure of this formula, so none was compared.", "The gap of a halide in r²SCAN+rVV10 is typically 25 to 35% too narrow, by our tests."], "values": {"formation_energy_eV_per_atom": -1.831, "energy_above_hull_meV_per_atom": 47, "cohesive_energy_eV_per_atom": 3.78, "band_gap_eV": 3.74, "gap_is_direct": false, "least_direct_gap_eV": 3.77, "density_g_per_cm3": 2.72, "volume_Å3_per_atom": 26.12, "magnetic_order": "none", "dimensions_of_bonding": 1, "is_polar": false, "nearest_neighbours_Å": {"H–Cl": 1.34, "Zr–Cl": 2.45, "Ba–Cl": 3.03}, "neighbours": {"Ba": "6 Cl (2 at 3.03, 2 at 3.11 and 2 at 3.23 Å) [BaCl₆ octahedron, angles 69 to 111°; 2 more Cl at 3.97 Å]", "Zr": "6 Cl (2 at 2.45, 2 at 2.47 and 2 at 2.51 Å) [ZrCl₆ octahedron]", "H": "1 Cl at 1.34 Å, facing 1 Cl at 1.98 Å (Cl–H···Cl 175°)", "Cl1 and Cl3": "1 Zr at 2.47 to 2.51 Å and 1 Ba at 3.03 to 3.11 Å", "Cl2": "1 H at 1.98 Å (bonded to another atom) and 1 Zr at 2.45 Å", "Cl4": "1 H at 1.34 Å and 1 Ba at 3.23 Å"}, "lowest_mixture_of_other_formulas": [{"formula": "BaZrCl6", "space_group": "C2/c", "share_of_atoms": 0.667, "formation_energy_eV_per_atom": -2.501, "structure_is_by_analogy": true}, {"formula": "HCl", "space_group": "Cmc2_1", "share_of_atoms": 0.333, "formation_energy_eV_per_atom": -0.632, "structure_is_from": "the Materials Project"}], "energy_above_that_mixture_meV_per_atom": 47}, "structure": {"cell": {"a": 6.156, "b": 6.571, "c": 8.585, "alpha": 83.2, "beta": 67.36, "gamma": 78.21}, "sites": [["Ba", "1a", 0, 0, 0], ["Zr", "1b", 0, 0, 0.5], ["H", "2i", 0.2815, 0.5838, 0.7235], ["Cl", "2i", 0.2305, 0.1345, 0.6325], ["Cl", "2i", 0.2252, 0.6488, 0.5091], ["Cl", "2i", 0.2934, 0.0681, 0.2088], ["Cl", "2i", 0.2991, 0.5458, 0.8756]], "relaxed_in": "r²SCAN+rVV10", "before_relaxation": {"source": "a calculated one from the Alexandria database", "space_group": "P-1", "cell": {"a": 6.854, "b": 7.238, "c": 8.603, "alpha": 82.59, "beta": 68.73, "gamma": 76.44}, "sites": [["Ba", "1a", 0, 0, 0], ["Zr", "1b", 0, 0, 0.5], ["H", "2i", 0.2614, 0.6239, 0.7235], ["Cl", "2i", 0.2058, 0.1297, 0.6329], ["Cl", "2i", 0.2268, 0.6787, 0.5054], ["Cl", "2i", 0.2528, 0.0707, 0.2137], ["Cl", "2i", 0.278, 0.5898, 0.8772]]}}, "notes_on_the_results": {"notes": ["The strongest bonds, judged by their lengths, form chains, and the shortest contact between those is H–Cl at 3.12 Å. Between atoms other than H it is Cl–Cl at 3.42 Å.", "The formation energy is relative to bcc Ba, ω-Zr (lower in r²SCAN+rVV10 than its usual form), H₂ molecules and Cl₂ molecules.", "No moments survive from a start with parallel spins.", "The band gap is indirect, from Γ to the zone-boundary point k = (0.5, 0, 0). The least direct gap lies at the zone-boundary point k = (0.5, 0, 0). Here k is in the reciprocal axes of the conventional cell."]}, "run_times": {"relaxation_and_ground_state": ["The learned potential PET-MAD, first guess at the structure, which DFT may not use (12 atoms): 12 s on 4 vCPUs (AMD EPYC).", "r²SCAN+rVV10 single point (12 atoms, 32 k-points, spin-polarised): 7 s on 16 vCPUs (Intel Xeon).", "r²SCAN+rVV10 relaxation, 2 runs (12 atoms): 11 s (144 k-points, 2 steps) and 22 s (32 k-points, 9 steps) on 16 vCPUs (Intel Xeon).", "r²SCAN+rVV10 single point with band energies, 3 runs (12 atoms, 40 k-points): from 4 s (bands at 67 k-points) to 14 s (bands at 144 k-points) on 16 vCPUs, summing to 22 s.", "Together these used 17 vCPU-minutes."]}}